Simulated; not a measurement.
{"formula": "CaYPtAu", "space_group": "Amm2", "property": "plasma frequency and Fermi velocity", "method": {"name": "r²SCAN", "program": "The DFT code and BoltzTraP2 26.3.1", "known_error": "In our tests on 28 metals, its plasma frequencies missed the measured ones by 13% in the median and were mostly too high, most of all in the magnets Fe and FeSn, at 1.7 and 2.6 times the measured."}, "notes": ["BoltzTraP2 interpolated the bands from 369 irreducible k-points. The sums over the Fermi surface are at 300 K, without spin–orbit coupling. The plasma frequency is Drude's, unscreened. All electrons are taken to have one mean free path λ, which isn't calculated. Correlations that make electrons heavier are left out."], "structure": {"cell": {"a": 4.403, "b": 3.864, "c": 10.956}, "sites": [["Ca", "2a", 0, 0, 0], ["Y", "2b", 0.5, 0, 0.2798], ["Pt", "2a", 0, 0, 0.7299], ["Au", "2b", 0.5, 0, 0.5603]], "relaxed_in": "r²SCAN", "starting_structure": "a calculated one from the Alexandria database"}, "values": {"plasma_frequency_eV": 4.31, "rms_fermi_velocity_1e5_m_per_s": 5.03, "resistivity_times_mean_free_path_1e-16_ohm_m2": 14.8, "lowest_plasma_frequency_eV": 3.8, "highest_plasma_frequency_eV": 4.81, "resistivity_times_mean_free_path_along_best_axis_1e-16_ohm_m2": 13.1, "resistivity_times_mean_free_path_along_worst_axis_1e-16_ohm_m2": 18.8}, "ground_state": {"method": "r²SCAN", "program": "dft", "energy_above_hull_meV_per_atom": 71, "magnetic_order": "none"}, "notes_on_the_results": {"notes": ["The plasma frequency is 4.81 eV along a, 4.26 along b and 3.80 along c, with a root mean square of 4.31. On their own k-mesh, these sums have 0.65 states per eV and atom at the Fermi level.", "The resistivity times λ is 13.1 × 10⁻¹⁶ Ω m² along a, 13.7 along b and 18.8 along c, with a harmonic mean of 14.8."]}, "run_times": {"this_property": ["r²SCAN single point with band energies, 3 runs (4 atoms, 480 k-points): from 16 s (bands at 136 k-points) to 54 s (bands at 320 k-points) on 4 vCPUs (Intel Xeon), summing to 1.7 min.", "BoltzTraP2, band interpolation and Boltzmann transport, 2 runs (4 atoms, 3 bands): 7 s (136 irreducible k-points) and 7 s (369 irreducible k-points) on 4 vCPUs (Intel Xeon).", "Together these used 7.9 vCPU-minutes."]}}